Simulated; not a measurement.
{"material": "amorphous Sn₆₃Zn₃₂Zr₅ oxide", "family": "amorphous oxide semiconductors", "design": {"base": "Sn", "second": "Zn", "second_percent": 32, "third": "Zr", "third_percent": 5, "fourth": null, "fourth_percent": 0}, "nominal_atomic_percent": {"O": 62.69, "Sn": 23.51, "Zn": 11.94, "Zr": 1.87}, "method": "One cell of this glass, which learned potentials quenched from the melt and DFT then relaxed. One cell's values scatter about the glass's. Springs kept the hot anions from pairing. So fast a quench leaves more disorder than a real glass has, and the composition may really crystallise or unmix. VASP then calculated the cells in r²SCAN+rVV10 at one k-point, without spin. A cell counts as relaxed if no force is over 0.15 eV/Å. A learned potential proposes how the ions follow a strain or a field, and directions in which it slides are pinned. That can leave one cell's modulus a fifth too high. The moduli are Voigt's averages, an upper bound. Neighbours are counted within 1.32 times the cation's usual distance to its three nearest anions, and their means are over the cations. The mean bond length averages each kind of bond's median. The formation energy is from the elements' crystals and molecules, whose runs had their own cutoff and k-meshes, with no correction. The electrons' responses are plain r²SCAN's. The spectrum is of independent electrons on a finer mesh, with the empty bands raised by HSE06's shift. Tauc's line is fitted where α is 30,000 to 200,000 per cm, and no gap is given where it ends well below the cells' lowest transitions. The index is at 633 nm, from ε∞ in a finite field, with that spectrum's dispersion.", "check_against_measurements": {"summary": "Against measurements on dense films and bulk glasses of oxides and oxynitrides, this method's mean error, and its root-mean-square error in a change, were: density 1% low and 5% (45 cases); Young's modulus 18% low and 21% (29 cases); index 1% high and 3% (34 cases); dielectric constant κ 3% low and 37% (76 cases); Tauc gap 13% low and 23% (31 cases, and 1 with no value). Over amorphous materials of all sorts, they were 1% high and 2% for 50 bond lengths, and 1% high and 13% for 53 coordination numbers. No formation energy or thermal conductivity was compared.", "properties": {"density": {"bar": "met", "least_change_taken_as_resolved": "12%"}, "Young's modulus": {"bar": "missed, with an error in a change of 21% (23% among films), against a bar of 11% and 64% for predicting no change", "least_change_taken_as_resolved": "26%"}, "refractive index": {"bar": "missed, with an error in a change of 4.1% among films, against a bar of 3.5% and 19% for predicting no change", "least_change_taken_as_resolved": "7%"}, "dielectric constant κ": {"bar": "missed, with an error in a change of 37% (45% among films), against a bar of 15% and 90% for predicting no change", "least_change_taken_as_resolved": "57%"}, "mean bond length": {"bar": "missed, with an error in a change of 2.7% among films, against a bar of 2% and 22% for predicting no change", "least_change_taken_as_resolved": "4%"}, "mean coordination number": {"bar": "missed, with an error in a change of 13% (15% among films), against a bar of 10% and 69% for predicting no change", "least_change_taken_as_resolved": "17%"}}}, "atoms_in_the_cell": {"O": 62, "Sn": 23, "Zn": 12, "Zr": 2}, "density_g_per_cm3": 6.061, "youngs_modulus_gpa": 113.745, "mean_coordination": 5.297, "mean_bond_length_angstrom": 2.043, "formation_energy_ev_per_atom": -1.81, "bulk_modulus_gpa": 92.474, "shear_modulus_gpa": 43.917, "failures": [], "structure_from_the_learned_potential": {"cubic_cell_side_angstrom": 10.901, "positions_angstrom": {"O": [[2.788, 2.104, 4.529], [2.034, 0.827, 6.594], [6.69, 9.464, 4.294], [2.99, 2.066, 1.789], [6.456, 7.803, 7.814], [10.384, 6.28, 4.518], [7.4, 2.455, 4.819], [5.647, 2.024, 6.734], [7.865, 10.524, 6.603], [4.837, 3.729, 3.93], [8.32, 7.205, 5.903], [10.651, 2.1, 4.539], [7.485, 4.601, 6.828], [6.886, 3.756, 9.524], [9.749, 9.359, 1.648], [1.848, 3.763, 6.586], [1.337, 9.584, 0.95], [4.497, 9.62, 9.15], [8.802, 5.965, 8.868], [1.672, 4.077, 3.377], [1.581, 7.763, 2.955], [9.941, 0.478, 10.014], [10.564, 7.922, 7.443], [3.631, 4.23, 9.174], [0.718, 5.668, 8.975], [7.916, 7.393, 2.877], [1.761, 8.787, 5.694], [10.105, 9.192, 4.331], [9.174, 4.27, 3.557], [8.238, 5.589, 0.788], [4.492, 4.616, 6.37], [1.585, 3.536, 10.658], [8.146, 2.054, 8.035], [0.044, 5.973, 1.443], [1.982, 0.972, 10.418], [8.672, 9.223, 9.138], [1.602, 9.574, 8.737], [5.265, 2.563, 0.581], [5.619, 5.227, 1.333], [10.721, 7.671, 10.272], [5.266, 7.716, 2.844], [6.925, 0.32, 9.491], [2.564, 7.737, 10.406], [7.801, 2.483, 1.628], [6.862, 9.822, 1.468], [9.978, 3.952, 6.712], [4.84, 7.653, 5.569], [9.741, 3.75, 10.111], [8.409, 0.45, 3.805], [3.568, 9.647, 3.739], [6.959, 5.464, 4.497], [2.537, 6.036, 4.75], [0.516, 2.463, 8.476], [10.669, 2.067, 1.739], [3.246, 7.275, 7.775], [10.356, 0.413, 6.937], [6.4, 7.762, 10.559], [5.418, 0.751, 3.551], [4.258, 1.583, 9.102], [4.393, 10.113, 0.801], [4.775, 10.441, 6.377], [1.287, 0.187, 3.522]], "Sn": [[8.926, 5.176, 5.368], [6.049, 9.7, 10.494], [1.333, 7.589, 8.758], [1.738, 4.043, 8.624], [6.861, 3.879, 0.67], [0.449, 2.239, 6.433], [1.37, 2.138, 3.015], [8.912, 2.323, 3.252], [3.086, 7.876, 4.485], [3.382, 2.519, 10.767], [10.019, 5.774, 10.546], [6.163, 2.039, 8.745], [8.458, 7.697, 7.866], [8.687, 3.971, 8.336], [6.641, 7.453, 4.598], [0.156, 2.039, 10.586], [4.752, 8.671, 7.385], [0.467, 9.502, 2.77], [6.109, 3.85, 5.491], [6.554, 6.936, 1.412], [8.789, 0.174, 8.351], [3.073, 4.102, 4.902], [5.24, 9.836, 2.681]], "Zn": [[10.857, 7.846, 5.522], [1.382, 7.412, 0.94], [4.73, 2.311, 2.626], [2.835, 0.179, 4.819], [4.193, 5.621, 7.946], [1.073, 10.088, 7.0], [9.504, 10.711, 5.293], [8.297, 9.55, 2.845], [9.282, 5.981, 2.575], [10.052, 9.479, 10.689], [3.806, 1.017, 7.293], [0.98, 5.815, 3.371]], "Zr": [[2.703, 9.905, 10.467], [6.578, 0.529, 5.266]]}}, "structure_relaxed_by_dft": {"cubic_cell_side_angstrom": 10.871, "positions_angstrom": {"O": [[2.832, 2.087, 4.519], [2.011, 0.838, 6.581], [6.672, 9.441, 4.281], [2.973, 2.016, 1.781], [6.408, 7.742, 7.77], [10.374, 6.244, 4.513], [7.384, 2.444, 4.813], [5.619, 2.014, 6.706], [7.827, 10.453, 6.595], [4.826, 3.752, 3.906], [8.307, 7.196, 5.881], [10.636, 2.122, 4.526], [7.457, 4.6, 6.814], [6.857, 3.756, 9.5], [9.73, 9.307, 1.649], [1.841, 3.754, 6.572], [1.348, 9.574, 0.959], [4.498, 9.593, 9.115], [8.773, 5.96, 8.84], [1.69, 4.05, 3.353], [1.585, 7.726, 2.939], [9.898, 0.479, 9.987], [10.524, 7.932, 7.428], [3.638, 4.223, 9.175], [0.709, 5.654, 8.941], [7.897, 7.37, 2.875], [1.786, 8.749, 5.678], [10.086, 9.144, 4.324], [9.13, 4.258, 3.539], [8.207, 5.579, 0.773], [4.482, 4.594, 6.371], [1.58, 3.539, 10.643], [8.12, 2.056, 7.995], [0.054, 5.936, 1.435], [1.961, 0.976, 10.376], [8.593, 9.199, 9.138], [1.599, 9.562, 8.705], [5.245, 2.555, 0.602], [5.585, 5.215, 1.326], [10.689, 7.659, 10.243], [5.236, 7.693, 2.826], [6.895, 0.342, 9.458], [2.566, 7.722, 10.368], [7.791, 2.473, 1.616], [6.864, 9.785, 1.453], [9.952, 3.944, 6.693], [4.827, 7.631, 5.542], [9.705, 3.743, 10.089], [8.391, 0.444, 3.808], [3.553, 9.619, 3.697], [6.936, 5.453, 4.478], [2.54, 6.011, 4.738], [0.501, 2.47, 8.464], [10.638, 2.04, 1.738], [3.228, 7.247, 7.749], [10.307, 0.418, 6.925], [6.378, 7.733, 10.521], [5.416, 0.751, 3.537], [4.239, 1.581, 9.082], [4.398, 10.115, 0.783], [4.726, 10.418, 6.337], [1.275, 0.178, 3.555]], "Sn": [[8.903, 5.16, 5.351], [6.056, 9.673, 10.45], [1.328, 7.574, 8.726], [1.747, 4.039, 8.607], [6.835, 3.866, 0.676], [0.435, 2.234, 6.426], [1.374, 2.115, 3.023], [8.904, 2.309, 3.24], [3.094, 7.843, 4.441], [3.369, 2.51, 10.746], [9.987, 5.767, 10.514], [6.135, 2.05, 8.706], [8.414, 7.686, 7.841], [8.662, 3.967, 8.313], [6.632, 7.438, 4.592], [0.144, 2.039, 10.555], [4.713, 8.65, 7.351], [0.478, 9.467, 2.769], [6.094, 3.848, 5.47], [6.539, 6.914, 1.406], [8.75, 0.176, 8.33], [3.069, 4.085, 4.901], [5.23, 9.816, 2.655]], "Zn": [[10.855, 7.802, 5.515], [1.387, 7.382, 0.934], [4.698, 2.31, 2.637], [2.855, 0.156, 4.827], [4.22, 5.615, 7.945], [1.055, 10.056, 6.966], [9.464, 10.642, 5.296], [8.288, 9.52, 2.845], [9.272, 5.974, 2.568], [10.014, 9.463, 10.665], [3.778, 1.052, 7.262], [0.99, 5.778, 3.35]], "Zr": [[2.704, 9.895, 10.432], [6.553, 0.528, 5.253]]}}, "run_times": ["melt and quench on the learned potential PET-MAD-S 1.6 (with VASP's single points, to correct its pressure), 6 runs (99 to 102 atoms): 2,998 to 5,113 s each on 16 vCPUs (AMD EPYC, Intel Xeon).", "r²SCAN+rVV10 relaxation in VASP, 6 runs (99 to 102 atoms): 545 to 6,389 s each on 16 vCPUs (AMD EPYC).", "r²SCAN response to a field in VASP, 4 runs (99 to 102 atoms): 1,726 to 5,013 s each on 16 vCPUs (AMD EPYC, Intel Xeon).", "r²SCAN+rVV10 force constants in VASP, 4 runs (99 to 102 atoms): 1,772 to 2,865 s each on 16 vCPUs (AMD EPYC, Intel Xeon).", "r²SCAN+rVV10 elastic constants in VASP, 6 runs (99 to 102 atoms): 2,141 to 3,187 s each on 16 vCPUs (AMD EPYC, Intel Xeon).", "HSE06 levels in VASP, 4 runs (99 to 102 atoms): 230 to 466 s each on 16 vCPUs (AMD EPYC, Intel Xeon).", "r²SCAN optical spectrum in VASP, 4 runs (99 to 102 atoms): 1,142 to 2,657 s each on 16 vCPUs (AMD EPYC, Intel Xeon)."]}